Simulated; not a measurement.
{"formula": "K3TbGe3O8(OH)2", "space_group": "Pnma", "property": "effective masses", "method": {"name": "r²SCAN without spin–orbit coupling or phonons, as the bare bands' conductivity masses, averaged over each edge's carriers at 300 K", "program": "Our DFT code and BoltzTraP2 26.3.1"}, "notes": ["A carrier's mass is the harmonic mean over directions.", "The distance to the next band is the least at one k-point, among the states within 0.1 eV of the edge.", "Real 4f levels, which are left out, can lie within the gap, and then take the place of a band edge.", "Coordinates of k are in the reciprocal axes of the conventional cell.", "The remaining notes are on the crystal's structure and ground state.", "Tb is calculated as trivalent, with its 4f electrons held in the core, so their moment and levels are left out. Its PAW file is pslibrary's, regenerated with an added f projector that was set by agreement with VASP.", "Tb's filled 4f level can really lie above the anions' bands, and narrow the gap greatly.", "The gap in r²SCAN is usually too narrow, unless a real 4f level lies inside it."], "caution": "Some of these results are doubtful; see the notes after them.", "structure": {"cell": {"a": 13.702, "b": 13.609, "c": 6.052}, "sites": [["K", "4c", 0.1292, 0.25, 0.0802], ["K", "8d", 0.1324, 0.0177, 0.4134], ["Tb", "4c", 0.4581, 0.25, 0.9147], ["Ge", "4c", 0.2447, 0.25, 0.5891], ["Ge", "8d", 0.0992, 0.599, 0.9112], ["O", "4c", 0.1198, 0.25, 0.5782], ["O", "4c", 0.2968, 0.25, 0.8465], ["O", "8d", 0.0324, 0.6298, 0.1448], ["O", "8d", 0.04, 0.6269, 0.6677], ["O", "8d", 0.131, 0.029, 0.9147], ["O", "8d", 0.2195, 0.6473, 0.9228], ["H", "8d", 0.0711, 0.0687, 0.8832]], "relaxed_in": "r²SCAN", "starting_structure": "a calculated one from the Materials Project"}, "values": {"electron_mass_mₑ": 0.48, "electron_masses_by_direction_mₑ": {"along b": 0.48, "along c": 0.48, "along a": 0.49}, "electron_density_of_states_mass_mₑ": 0.48, "effective_density_of_conduction_states_at_300_K_per_cm3": 8.3e+18, "conduction_bottom_at": "Γ", "distance_to_the_next_conduction_band_eV": 0.68, "hole_mass_mₑ": 17, "hole_masses_by_direction_mₑ": {"along c": 9.6, "along a": 22, "along b": 42}, "hole_density_of_states_mass_mₑ": 20, "effective_density_of_valence_states_at_300_K_per_cm3": 2.3e+21, "valence_top_at": "near k = (0, 0, 0.29)", "distance_to_the_next_valence_band_eV": 0.0}, "ground_state": {"method": "r²SCAN", "program": "our DFT code", "energy_above_hull_meV_per_atom": 0, "magnetic_order_without_4f_moments": "none"}, "notes_on_the_results": {"notes": ["The valence band comes within 0.02 eV of its top at Γ too."], "on_the_method": {"known_error": "We have no test on bands as narrow as its holes', whose masses depend strongly on the functional, and whose real carriers often hop as small polarons."}}, "run_times": {"this_property": ["Our DFT code, r²SCAN single point with band energies, 6 runs (76 atoms, 8 k-points): from 51 s (bands at 98 k-points) to 9.4 min (bands at 320 k-points) on 16 vCPUs, summing to 17 min.", "BoltzTraP2, band interpolation and Boltzmann transport (76 atoms, 30 bands, 368 irreducible k-points): 11 s on 4 vCPUs (AMD EPYC).", "Together these used 4.6 vCPU-hours."]}}